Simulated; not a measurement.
{"formula": "CeRuIn5", "space_group": "P4/mmm", "property": "orbital make-up of the electronic states", "method": {"name": "r²SCAN, with Löwdin's projections of the states", "program": "our DFT code", "known_error": "In our tests on 61 crystals, our DFT code and VASP agreed within 0.05 eV on a centre and 1 point on a share nine times in ten, but another choice of orbitals often changes a share by 10 to 60% of itself, and typically moves a centre by 0.1 eV, or by 0.3 for an early metal's d and 0.7 for a metal's p."}, "notes": ["Our DFT code projects the states on free atoms' orbitals, made orthogonal by Löwdin's method, and our own script averages over energy, so counts and shares are approximate.", "A shell's centre is the mean energy of the middle 80% of its filled states, over all its element's atoms, and its marks are the means around their 10% and 90% points. Its count includes its share of the bonds, so a formally empty shell has one too.", "Energies are from the Fermi level, and states are counted down to −12 eV, or −17 for Ce 5d, In 5s and In 5p. A shell may have gaps between its marks, so its centre is a mean and needn't be a level. Weight in a distant band can pull a mark far out, and the centre too.", "Densities of states are of both spins, and are converged to about 5%, except beside narrow peaks and in dips. Those at the Fermi level are averaged over about 0.1 eV, so beside a steep edge they take in its tail.", "The rest of the states lies in shells that aren't named, such as most elements' outer s, or in no orbital, as between the atoms. Most metals' empty p shells aren't projected on, so their neighbours' counts and shares take in part of that weight.", "The d shell of Ce is wide enough to take in part of the neighbours' states, so its weight in the filled states and at the Fermi level can be too high.", "These states are calculated without spin–orbit coupling, which would split Ce 4f and In 5p.", "The remaining notes are on the crystal's structure and ground state.", "r²SCAN leaves the 4f electron of trivalent Ce at the Fermi level, which can make an insulator a metal. A partly filled 4f shell has several states in r²SCAN, and a calculation can end in one that is up to 0.1 eV per atom above the lowest.", "r²SCAN can give a metal moments that are too large, or that the real one lacks, and can choose the wrong order."], "values": {"filled_shells": {"Ce 5d": {"electrons_per_atom": 2.6, "centre_eV": -2.24, "lower_mark_eV": -5.9, "upper_mark_eV": -0.5}, "Ce 4f": {"electrons_per_atom": 1.1, "centre_eV": -0.47, "lower_mark_eV": -1.2, "upper_mark_eV": -0.2}, "Ru 4d": {"electrons_per_atom": 7.6, "centre_eV": -1.73, "lower_mark_eV": -3.6, "upper_mark_eV": -0.6}, "In 5s": {"electrons_per_atom": 1.1, "centre_eV": -5.51, "lower_mark_eV": -8.0, "upper_mark_eV": -2.6}, "In 5p": {"electrons_per_atom": 1.8, "centre_eV": -2.87, "lower_mark_eV": -6.8, "upper_mark_eV": -0.7}}, "states_at_the_fermi_level_per_eV_per_atom": 0.48, "mean_states_per_eV_per_atom_in_ranges_from_the_fermi_level": {"−1.5 to 0 eV": 0.78, "−0.3 to 0 eV": 0.52, "0 to 0.3 eV": 0.57, "0 to 1.5 eV": 1.22}, "shares_at_the_fermi_level_percent": {"In 5p": 36, "Ru 4d": 24, "Ce 4f": 20, "Ce 5d": 13, "In 5s": 4, "the rest": 3}, "states_at_the_fermi_level_per_eV_per_atom_of_its_element": {"Ce 5d": 0.44, "Ce 4f": 0.69, "Ru 4d": 0.8, "In 5s": 0.03, "In 5p": 0.24}}, "structure": {"cell": {"a": 4.674, "c": 7.585}, "sites": [["Ce", "1a", 0, 0, 0], ["Ru", "1b", 0, 0, 0.5], ["In", "1c", 0.5, 0.5, 0], ["In", "4i", 0, 0.5, 0.3068]], "relaxed_in": "r²SCAN", "starting_structure": "a calculated one, made by putting other elements into a structure from the Materials Project or the Crystallography Open Database and relaxing it with the learned potential PET-OMat"}, "ground_state": {"method": "r²SCAN", "program": "our DFT code", "energy_above_hull_meV_per_atom": 2, "magnetic_order": "antiferromagnetic"}, "notes_on_the_results": {"notes": ["Within 1.5 eV of the Fermi level the density of states, per eV and atom and averaged over about 0.1 eV, is highest (2.75) at +1.30 eV. Within 1.5 eV of the Fermi level it is lowest (0.46) at +0.05 eV."]}, "run_times": {"this_property": ["Our DFT code, r²SCAN single point with density of states (14 atoms, 180 k-points, 900-point k-mesh for the density of states, spin-polarised): 38 s on 16 vCPUs (AMD EPYC)."]}}